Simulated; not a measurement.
{"material": "amorphous SiO₂/largely crystalline HfO₂ with an oxide layer of 75% Li and 25% Mo", "family": "dipole layers between amorphous silica and largely crystalline hafnia", "design": {"dopant": "Mo", "codopant": "Li", "share": 75}, "added_cations_1e14_per_cm2": {"Li": 5.44, "Mo": 1.81}, "method": "Learned potentials made this structure. NEP89 quenched the two films, and PET-MAD relaxed them, and then, with every mass set to 25 u, melted the middle of the stack at 5000 K, held it at 3200 K for 4.5 ps, cooled it to 1400 K in 9 ps and then to 100 K, and relaxed it. r²SCAN at 500 eV (PAW, Γ point, dipole correction) then relaxed it for up to 12 steps, towards 0.12 eV/Å. Atoms tagged 0 stayed where the potentials put them, and those tagged 2 moved as one body. The undoped stacks' and crystalline oxides' values were calculated beforehand in the DFT code, with the same PAW files. A threshold shift is the vacuum step of a blank, which is the same stack with a layer of HfO₂, less this stack's.", "check_against_measurements": "This method missed its check: for six elements, differences between mean shifts were 0.32 V off, where 0.25 was allowed and predicting no change gives 0.44. That supports a large change's direction, and not its size. The other quantities are unchecked. No measured shift was compared for Li. No measured shift was compared for Mo.", "limits": "There is no silicon channel, gate metal or fixed charge, and the layer was put at the interface by hand. The potentials have no explicit long-range electrostatics. PET-MAD's energies favour large dipoles more than r²SCAN's do, so it probably exaggerates differences between layers. The slab's free faces can set its gap. The melt's height is fixed by an assumed volume for each oxide, which the added thickness mostly repeats.", "note": "This is one small glass. Its step scatters from glass to glass by 0.6 to 1.2 V, depending on the layer, so only the mean of many is a prediction. A state's shares are as the DFT code divides it among the atoms, and another division would give other shares.", "zero_of_the_shifts": "The blank only adds HfO₂ to HfO₂, which should shift nothing, yet its vacuum step lies 0.26 ± 0.05 V from that of the stack with no layer, for an unknown cause. So the zero of these shifts is unsure by about that much, and those from the blank were mostly more negative than the measured ones.", "threshold_shift_of_all_cells_V": {"mean": -0.818, "standard_error": 0.082, "cells": 128, "mean_from_the_stack_with_no_layer": -0.553}, "r2SCAN": {"vacuum_step_hafnia_less_silica_eV": -2.113, "slab_gap_eV": 2.892, "highest_filled_state_shares": {"O": 0.94, "Si": 0.03, "Hf": 0.01, "Mo": 0.0, "Li": 0.02}, "lowest_empty_state_shares": {"O": 0.39, "Si": 0.0, "Hf": 0.03, "Mo": 0.56, "Li": 0.02}, "threshold_shift_V": 0.613, "largest_force_left_eV_per_angstrom": 0.238, "dopants": {"Li": {"effective_coordination_number": 2.97, "oxygen_bond_angstrom": 1.981, "share_of_its_oxygens_on_Si": 0.33, "share_of_its_oxygens_on_Hf": 0.72}, "Mo": {"effective_coordination_number": 3.93, "oxygen_bond_angstrom": 1.781, "share_of_its_oxygens_on_Si": 0.12, "share_of_its_oxygens_on_Hf": 0.62}}, "Si_O_Si_bridges": 42, "oxygens_on_one_Si": 12, "O_O_bonds": 0}, "structure_from_the_learned_potentials": {"cell_angstrom": [10.5, 10.5, 28.0], "elements": "O Si O O O O Si O O O Si O O O Si O O Si O Si O Si O O O Si O Si Si O Si Si O O O O Si O O O O O Si O O O O O Si Si Si Si O O O O O O O O Si O O Si Si Si O O Si O Si O O Hf O Hf Hf Hf Hf O Hf O Hf Hf O O Hf O Hf O Hf O Hf O O Hf O O O Hf O Hf O O O O O O O O O O Hf O O O O O O O O O O O Hf Hf Hf O Hf O O Hf O O O O Hf O Hf O Hf O O O O Mo O Li Mo O O O Li O Li O O Li Li Li O", "tags": "01010000100110100100010101110100001000111101111011010101101111101001001111221122122112121211222211111221222112212122211112221221111212111222212111111111111111111", "positions_angstrom": [[2.121, 7.28, 5.099], [6.568, 8.312, 9.809], [10.264, 1.556, 7.834], [6.788, 1.658, 11.835], [2.691, 8.242, 7.589], [8.355, 8.876, 6.654], [4.831, 10.38, 5.983], [0.05, 10.174, 5.873], [5.382, 5.013, 15.269], [6.27, 8.581, 8.222], [0.687, 0.964, 6.61], [2.78, 9.029, 10.894], [1.507, 2.405, 9.722], [10.127, 7.461, 5.47], [1.549, 8.03, 11.054], [0.096, 8.623, 7.886], [5.405, 4.219, 6.249], [5.389, 5.542, 10.066], [1.073, 3.748, 7.439], [0.381, 2.865, 8.593], [3.674, 9.359, 5.404], [9.579, 4.109, 11.105], [3.021, 3.514, 5.576], [8.891, 10.477, 12.022], [0.8, 4.905, 5.115], [6.582, 3.277, 11.698], [2.815, 4.551, 16.795], [4.092, 9.775, 13.82], [0.868, 6.426, 5.683], [5.737, 4.008, 10.507], [1.425, 3.586, 5.864], [3.498, 0.993, 8.206], [4.831, 1.484, 5.509], [4.603, 10.494, 7.575], [8.073, 8.737, 10.278], [6.742, 6.724, 6.492], [9.913, 8.779, 6.424], [4.023, 2.496, 7.808], [3.644, 0.686, 9.799], [3.578, 5.477, 13.425], [7.011, 10.323, 13.877], [9.864, 3.831, 9.483], [6.857, 8.356, 6.736], [0.684, 1.93, 14.857], [2.964, 6.985, 15.754], [0.001, 2.916, 11.771], [6.45, 6.758, 10.329], [1.055, 6.288, 7.302], [2.932, 5.649, 11.957], [9.081, 8.91, 11.556], [1.317, 7.613, 8.192], [7.77, 0.826, 12.868], [0.813, 2.128, 5.461], [4.033, 6.006, 10.83], [2.126, 0.716, 7.353], [4.337, 0.023, 12.361], [2.152, 1.781, 12.384], [6.137, 9.443, 5.74], [8.045, 3.86, 11.444], [1.414, 7.162, 9.7], [4.063, 10.01, 10.858], [9.942, 5.478, 11.87], [5.821, 3.764, 13.026], [5.452, 5.758, 6.862], [5.26, 3.551, 14.531], [3.242, 7.932, 6.071], [4.287, 6.706, 6.256], [5.418, 9.209, 10.494], [4.372, 2.923, 6.264], [5.309, 5.519, 8.469], [1.578, 2.821, 11.31], [4.888, 8.437, 14.04], [6.351, 2.597, 15.278], [9.656, 6.224, 13.747], [2.53, 3.405, 20.88], [4.28, 4.819, 21.366], [6.403, 0.531, 15.719], [9.405, 3.61, 18.72], [4.28, 10.066, 21.379], [6.034, 5.931, 21.085], [5.956, 9.262, 18.487], [9.529, 3.402, 20.884], [0.78, 4.817, 21.366], [2.544, 0.446, 18.571], [8.971, 4.43, 14.477], [2.53, 0.679, 21.083], [6.053, 5.676, 18.696], [4.279, 8.693, 22.851], [9.243, 0.495, 18.253], [7.776, 3.444, 22.838], [2.509, 1.473, 14.327], [1.15, 5.253, 14.613], [9.531, 2.151, 22.468], [2.529, 8.653, 20.896], [4.277, 3.447, 22.836], [0.781, 10.065, 21.379], [0.695, 7.122, 18.044], [7.944, 6.722, 14.775], [6.046, 3.894, 17.722], [9.411, 2.538, 15.511], [3.982, 2.062, 19.225], [7.782, 4.817, 21.369], [0.78, 6.251, 22.896], [7.776, 9.821, 19.208], [4.281, 1.008, 22.896], [6.027, 3.407, 20.882], [6.028, 8.654, 20.896], [5.088, 7.434, 18.514], [3.684, 3.142, 14.619], [0.781, 1.007, 22.897], [0.783, 3.446, 22.836], [0.224, 7.59, 15.2], [2.53, 7.398, 22.475], [4.2, 4.862, 19.29], [7.786, 6.251, 22.899], [9.53, 0.674, 21.088], [6.032, 0.68, 21.085], [0.804, 4.337, 19.17], [2.236, 4.28, 11.458], [2.472, 9.976, 14.055], [0.672, 0.029, 19.214], [9.532, 5.929, 21.081], [9.528, 8.651, 20.894], [4.28, 6.252, 22.895], [7.375, 5.087, 15.779], [7.779, 10.065, 21.381], [6.031, 2.155, 22.466], [9.716, 9.205, 17.153], [2.686, 3.608, 18.597], [4.146, 9.838, 19.243], [2.32, 1.966, 17.422], [2.531, 2.156, 22.465], [5.849, 0.77, 17.725], [2.529, 5.931, 21.08], [7.183, 6.418, 17.229], [8.691, 1.816, 13.751], [5.965, 2.366, 18.91], [7.781, 1.006, 22.901], [9.532, 7.397, 22.475], [0.78, 8.692, 22.851], [6.032, 7.4, 22.477], [7.887, 4.962, 19.353], [7.776, 8.691, 22.852], [8.782, 7.867, 12.735], [8.76, 4.045, 16.882], [0.711, 8.3, 16.764], [2.097, 9.443, 17.098], [9.782, 7.34, 19.487], [2.804, 5.365, 15.17], [8.367, 0.931, 16.376], [4.488, 0.515, 14.909], [6.356, 9.095, 16.523], [3.363, 7.784, 19.295], [8.049, 2.038, 19.064], [7.849, 7.93, 16.268], [10.217, 2.137, 17.6], [0.175, 8.839, 11.235], [6.851, 8.232, 13.663], [4.902, 7.751, 15.74], [10.346, 1.372, 12.895], [1.878, 6.893, 12.166]]}, "structure_after_r2SCAN": {"cell_angstrom": [10.5, 10.5, 28.0], "elements": "O Si O O O O Si O O O Si O O O Si O O Si O Si O Si O O O Si O Si Si O Si Si O O O O Si O O O O O Si O O O O O Si Si Si Si O O O O O O O O Si O O Si Si Si O O Si O Si O O Hf O Hf Hf Hf Hf O Hf O Hf Hf O O Hf O Hf O Hf O Hf O O Hf O O O Hf O Hf O O O O O O O O O O Hf O O O O O O O O O O O Hf Hf Hf O Hf O O Hf O O O O Hf O Hf O Hf O O O O Mo O Li Mo O O O Li O Li O O Li Li Li O", "tags": "01010000100110100100010101110100001000111101111011010101101111101001001111221122122112121211222211111221222112212122211112221221111212111222212111111111111111111", "positions_angstrom": [[2.121, 7.28, 5.099], [6.531, 8.36, 9.806], [10.264, 1.556, 7.834], [6.562, 1.694, 11.678], [2.691, 8.242, 7.589], [8.355, 8.876, 6.654], [4.831, 10.38, 5.983], [0.05, 10.174, 5.873], [5.274, 5.133, 15.163], [6.27, 8.581, 8.222], [0.687, 0.964, 6.61], [2.791, 9.007, 10.744], [1.443, 2.43, 9.784], [10.127, 7.461, 5.47], [1.478, 8.14, 10.976], [0.096, 8.623, 7.886], [5.405, 4.219, 6.249], [5.265, 5.633, 10.055], [1.073, 3.748, 7.439], [0.381, 2.865, 8.593], [3.674, 9.359, 5.404], [9.444, 4.137, 10.976], [3.021, 3.514, 5.576], [8.74, 10.583, 11.878], [0.8, 4.905, 5.115], [6.438, 3.325, 11.618], [2.335, 4.483, 16.573], [3.758, 9.95, 13.783], [0.868, 6.426, 5.683], [5.522, 4.103, 10.535], [1.425, 3.586, 5.864], [3.498, 0.993, 8.206], [4.831, 1.484, 5.509], [4.603, 10.494, 7.575], [8.06, 8.756, 10.182], [6.742, 6.724, 6.492], [9.913, 8.779, 6.424], [4.023, 2.496, 7.808], [3.626, 0.734, 9.789], [3.462, 5.539, 13.288], [6.794, 10.37, 13.703], [9.793, 3.834, 9.388], [6.857, 8.356, 6.736], [0.325, 2.157, 14.758], [2.824, 6.894, 15.639], [-0.142, 3.006, 11.736], [6.336, 6.83, 10.372], [1.055, 6.288, 7.302], [2.77, 5.77, 11.842], [9.079, 9.048, 11.418], [1.317, 7.613, 8.192], [7.566, 0.874, 12.692], [0.813, 2.128, 5.461], [3.876, 6.141, 10.725], [2.126, 0.716, 7.353], [4.096, 0.088, 12.318], [2.02, 2.018, 12.559], [6.137, 9.443, 5.74], [7.903, 3.855, 11.276], [1.328, 7.166, 9.701], [4.02, 10.044, 10.821], [9.754, 5.551, 11.685], [5.782, 3.813, 13.008], [5.452, 5.758, 6.862], [5.142, 3.644, 14.481], [3.242, 7.932, 6.071], [4.287, 6.706, 6.256], [5.443, 9.317, 10.532], [4.372, 2.923, 6.264], [5.309, 5.519, 8.469], [1.464, 2.916, 11.367], [4.517, 8.588, 14.027], [6.18, 2.65, 15.242], [9.551, 6.321, 13.53], [2.14, 3.472, 20.666], [3.891, 4.886, 21.152], [6.172, 0.58, 15.546], [9.05, 3.7, 18.53], [3.89, 10.133, 21.165], [5.645, 5.998, 20.872], [5.622, 9.32, 18.282], [9.139, 3.468, 20.67], [0.39, 4.884, 21.152], [2.216, 0.468, 18.284], [8.752, 4.578, 14.294], [2.14, 0.746, 20.869], [5.691, 5.742, 18.433], [3.889, 8.76, 22.637], [8.914, 0.581, 18.072], [7.386, 3.511, 22.625], [2.246, 1.656, 14.648], [0.954, 5.332, 14.303], [9.141, 2.218, 22.254], [2.14, 8.72, 20.682], [3.887, 3.514, 22.623], [0.392, 10.132, 21.165], [0.224, 7.128, 17.934], [7.832, 6.96, 14.602], [5.575, 3.922, 17.615], [9.051, 2.669, 15.329], [3.505, 2.14, 18.915], [7.392, 4.884, 21.155], [0.39, 6.318, 22.683], [7.431, 9.888, 19.015], [3.891, 1.075, 22.682], [5.638, 3.474, 20.668], [5.638, 8.721, 20.682], [4.711, 7.503, 18.258], [3.542, 3.328, 14.6], [0.391, 1.074, 22.684], [0.393, 3.512, 22.623], [0.07, 7.602, 15.102], [2.141, 7.465, 22.261], [3.725, 4.982, 19.063], [7.396, 6.318, 22.686], [9.14, 0.741, 20.874], [5.643, 0.746, 20.872], [0.447, 4.439, 18.991], [2.035, 4.432, 11.36], [2.171, 10.201, 14.12], [0.344, 0.082, 18.986], [9.142, 5.996, 20.868], [9.139, 8.718, 20.681], [3.89, 6.319, 22.681], [7.243, 5.361, 15.546], [7.389, 10.132, 21.167], [5.641, 2.222, 22.253], [9.383, 9.283, 16.94], [2.317, 3.73, 18.391], [3.797, 9.919, 19.038], [2.151, 1.706, 16.79], [2.141, 2.222, 22.251], [5.494, 0.805, 17.536], [2.139, 5.998, 20.867], [6.936, 6.561, 17.105], [8.408, 1.909, 13.593], [5.584, 2.377, 18.73], [7.391, 1.073, 22.687], [9.142, 7.464, 22.261], [0.391, 8.759, 22.637], [5.642, 7.467, 22.263], [7.49, 5.033, 19.153], [7.386, 8.758, 22.639], [8.896, 8.002, 12.602], [8.457, 4.18, 16.706], [0.372, 8.32, 16.676], [1.873, 9.285, 17.036], [9.291, 7.368, 19.276], [2.574, 5.341, 14.951], [8.109, 0.995, 16.232], [4.272, 0.679, 14.816], [6.117, 9.158, 16.356], [2.964, 7.885, 18.999], [7.669, 2.124, 18.836], [7.674, 8.123, 16.114], [9.953, 2.228, 17.525], [0.172, 9.074, 11.068], [6.386, 8.435, 13.574], [4.566, 7.811, 15.672], [10.237, 1.545, 12.916], [1.74, 7.034, 12.142]]}, "run_times": ["melt and quench of 2 cells with the learned potential PET-MAD, 64 runs (161 atoms): 2,026 to 5,312 s each on 4 vCPUs (AMD EPYC, Intel Xeon).", "r²SCAN relaxation, 128 runs (161 atoms): 101 to 1,311 s each on 16 vCPUs (AMD EPYC, Intel Xeon).", "HSE06 single point, 4 runs (161 atoms): 416 to 1,036 s each on 16 vCPUs (AMD EPYC, Intel Xeon)."]}